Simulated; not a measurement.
{"formula": "CsLiUTe3", "space_group": "Cmcm", "property": "electric field gradients and quadrupole couplings", "method": {"name": "r²SCAN+rVV10", "program": "dft", "known_error": "In our tests on 74 crystals, none a known magnet or with a U, 83 quadrupole couplings lay typically 10% from the measured ones, but small ones can be far off, and in four salts with nearly degenerate d orbitals Fe's Mössbauer splittings were mostly 1.6 to 3 times too large."}, "notes": ["The gradients are for atoms at rest. Vzz is the tensor's principal value of largest size. A coupling is the size of eQVzz/h, for the isotope's tabulated quadrupole moment Q (Stone, IAEA, INDC(NDS)-0833, 2021). A site's number counts its element's sites in the structure's order.", "Spin–orbit coupling is left out, which can move the gradients at and beside U and Te. In our tests it moved some heavy elements' by next to nothing, and Bi's in Bi₂Se₃ by over half.", "The gradients are those of the magnetic state, whose order, uneven filling of the orbitals or slight distortion can give a site a gradient or an asymmetry that the structure's symmetry forbids. Where it makes a site's atoms differ, the largest is given. An NQR line leaves out the hyperfine field of that order, which would split it.", "The remaining notes are on the crystal's structure and ground state.", "A partly filled 5f shell has several states in r²SCAN, and a calculation can end in one that is up to 0.1 eV per atom above the lowest, with another gap and another ranking of the magnetic orders.", "The ground state's moments on uranium are the spins alone, without the orbital moments that spin–orbit coupling brings. The real moments on uranium, and their order, may be quite different, or they may vanish.", "With spin–orbit coupling a gap in r²SCAN+rVV10 is usually too narrow, so it needn't be nearer the real one than the gap without.", "r²SCAN+rVV10 can choose the wrong magnetic order, or give one to a crystal that really has none."], "caution": "Some of these results are doubtful; see the notes after them.", "values": {"sites": {"Cs": {"Vzz_1e21_V_per_m2": 3.85, "asymmetry": 0.0, "isotope": "133Cs", "quadrupole_coupling_size_MHz": 0.32, "highest_NQR_line_MHz": 0.068}, "Li": {"Vzz_1e21_V_per_m2": -0.041, "asymmetry": 0.87, "Vzz_axis": "along c", "isotope": "7Li", "quadrupole_coupling_size_MHz": 0.039, "highest_NQR_line_MHz": 0.022}, "U": {"Vzz_1e21_V_per_m2": null}, "Te1": {"Vzz_1e21_V_per_m2": -2.86, "asymmetry": 0.58}, "Te2": {"Vzz_1e21_V_per_m2": -1.21, "asymmetry": 0.06}}}, "structure": {"cell": {"a": 4.556, "b": 16.108, "c": 11.783}, "sites": [["Cs", "4c", 0, 0.2571, 0.25], ["Li", "4c", 0, 0.5404, 0.25], ["U", "4a", 0, 0, 0], ["Te", "4c", 0, 0.9463, 0.25], ["Te", "8f", 0, 0.3757, 0.5465]], "relaxed_in": "r²SCAN+rVV10", "starting_structure": "a guess, made by putting other elements into another crystal's structure, and relaxing or resizing it with learned potentials"}, "ground_state": {"method": "r²SCAN+rVV10", "program": "dft", "energy_above_hull_meV_per_atom": 0, "magnetic_order": "ferromagnetic", "kind_of_order_is_decided_in_this_method": false}, "notes_on_the_results": {"notes": ["In 10²¹ V/m², Vzz comes out as +12.3 (asymmetry 0.32) at U. That isn't given as a value, since the f shell may be partly filled, and this calculation can't be relied on for which of its orbitals are filled.", "Where the asymmetry is near 1, Vzz's sign and axis say little.", "The remaining notes are on the crystal's structure and ground state.", "The magnetic order is undecided, since an order that lay near or below parallel spins in rougher runs has no final run on this structure.", "The gap depends on the magnetic order: on the k-points of the final runs in r²SCAN+rVV10, an order with opposed spins at +6.0 meV per U has a gap about 0.4 eV wider than the given order's. Relaxing the crystal in its magnetic order failed or led to another order, so its structure is not its own minimum.", "A distortion to a lower symmetry shifts atoms by up to 0.01 Å, which is averaged out in the structure that is given.", "In r²SCAN+rVV10, a gap as narrow as this crystal's is often half the real one, or less."]}, "run_times": {"this_property": ["r²SCAN+rVV10 single point with electric field gradients (24 atoms, 144 k-points, spin-polarised): 13 min on 16 vCPUs (Intel Xeon)."]}}